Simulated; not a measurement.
{"material": "amorphous La₀.₇Si₀.₃O₁.₆₅ on 4H-SiC", "family": "amorphous insulators on GaN and silicon carbide", "design": {"channel": "4H-SiC", "host": "La", "guest": "Si", "share": 0.3, "nitrogen": 0}, "what": "one periodic stack of amorphous La₀.₇Si₀.₃O₁.₆₅ and 4H-SiC(0001), with two interfaces", "formula": "La24C120H24O68Si130", "method": "Quenched from the melt with the learned potential PET-MAD, and partly relaxed in r²SCAN with the channel's inner planes held. The barriers use this stack's line-up, HSE06 edges for the channel, and dielectric-dependent PBE0 edges for the vibrating glass. The channel is two mirrored halves, whose backs are capped with hydrogen and face each other across a gap.", "check_against_measurements": {"summary": "Barriers for holes were compared with 18 photoemission values from three groups, mostly of simple oxides on GaN. A change of insulator within one group's values was 0.63 eV off, against 1.03 eV for predicting no change, but among the metal oxides alone it was hardly better than predicting no change. Barriers for electrons failed the same check (1.6 eV off, no better than no change), and oxynitrides, the interface's own dipole and the other properties are unchecked.", "properties": {"barrier for holes": {"bar": "missed, with an error in a change of 0.63 eV, where 0.5 was allowed and predicting no change gives 1.03", "least_change_taken_as_resolved": "0.65 eV"}}, "failed": {"barrier for electrons": "an error in a change of 1.63 eV, against a bar of 0.50 and 1.60 for predicting no change"}}, "known_limit": "Against 12 measured cases on GaN and SiC, ten of this method's conduction edges were within about 0.8 eV, as often high as low. MgO's was about 3 eV too low, and that of an oxide of Al and Ti 1.5 eV too high. So a change in the barrier for electrons between insulators was no better than predicting none.", "caveats": ["By our own rule, a cell is partly crystallised if its cations' strongest Bragg peak is over half a perfect crystal's. Glassy ones have 0.15 to 0.4 of it, and some lie between.", "The hybrid's gaps of these glasses can miss those of real films by about 2 eV either way. Silica's is 9.9 eV against a measured 8.9 (Afanas'ev and Stesmans, 2000), and MgO's barriers on GaN are 2.3 eV for holes and 0.1 for electrons, against a measured 1.2 and 2.8 (Supardan and colleagues, 2019)."], "quench_ps": 13.8, "partly_crystallised": false, "strongest_bragg_peak_of_the_cations": 0.206, "barriers_ev": {"electrons": 1.164, "holes": 1.733}, "r2scan_gap_at_one_k_point_ev": 2.289, "largest_force_left_ev_angstrom": 0.037, "structure_from_learned_potential": {"lattice_angstrom": [[9.228, 5.328, 0.0], [-9.228, 5.328, 0.0], [0.0, 0.0, 45.442]], "sites_fractional": [["Si", 0.9984, 0.5007, 0.6056], ["Si", 0.164, 0.834, 0.6035], ["Si", 0.9954, 0.9964, 0.6007], ["Si", 0.1648, 0.3405, 0.6036], ["Si", 0.3383, 0.6779, 0.6037], ["Si", 0.3237, 0.167, 0.6037], ["Si", 0.4993, 0.5001, 0.5955], ["Si", 0.6682, 0.8328, 0.6019], ["Si", 0.4999, 0.0053, 0.6044], ["Si", 0.6687, 0.3335, 0.6055], ["Si", 0.8348, 0.6652, 0.6022], ["Si", 0.8329, 0.1621, 0.6064], ["C", 0.1656, 0.6674, 0.5904], ["C", 0.3305, 0.002, 0.5904], ["C", 0.1613, 0.1696, 0.5893], ["C", 0.3344, 0.5054, 0.5896], ["C", 0.5031, 0.8394, 0.5891], ["C", 0.4984, 0.3311, 0.5905], ["C", 0.6679, 0.6647, 0.5886], ["C", 0.8322, 0.9994, 0.5885], ["C", 0.6683, 0.1688, 0.5908], ["C", 0.8323, 0.4988, 0.5901], ["C", 0.9985, 0.8315, 0.588], ["C", 0.9966, 0.3343, 0.5906], ["Si", 0.1662, 0.6668, 0.5483], ["Si", 0.3326, 0.9999, 0.5482], ["Si", 0.1651, 0.167, 0.5476], ["Si", 0.3329, 0.5011, 0.5471], ["Si", 0.5005, 0.8353, 0.5478], ["Si", 0.5001, 0.3322, 0.5474], ["Si", 0.6675, 0.6668, 0.5465], ["Si", 0.8331, 0.0009, 0.5474], ["Si", 0.6677, 0.1672, 0.5487], ["Si", 0.8337, 0.4993, 0.5481], ["Si", 0.0, 0.8328, 0.547], ["Si", 0.9984, 0.333, 0.5486], ["C", 0.1667, 0.5, 0.5339], ["C", 0.3333, 0.8333, 0.5339], ["C", 0.1667, 1.0, 0.5339], ["C", 0.3333, 0.3333, 0.5339], ["C", 0.5, 0.6667, 0.5339], ["C", 0.5, 0.1667, 0.5339], ["C", 0.6667, 0.5, 0.5339], ["C", 0.8333, 0.8333, 0.5339], ["C", 0.6667, 1.0, 0.5339], ["C", 0.8333, 0.3333, 0.5339], ["C", 0.0, 0.6667, 0.5339], ["C", 0.0, 0.1667, 0.5339], ["Si", 0.1667, 0.5, 0.4922], ["Si", 0.3333, 0.8333, 0.4922], ["Si", 0.1667, 1.0, 0.4922], ["Si", 0.3333, 0.3333, 0.4922], ["Si", 0.5, 0.6667, 0.4922], ["Si", 0.5, 0.1667, 0.4922], ["Si", 0.6667, 0.5, 0.4922], ["Si", 0.8333, 0.8333, 0.4922], ["Si", 0.6667, 1.0, 0.4922], ["Si", 0.8333, 0.3333, 0.4922], ["Si", 0.0, 0.6667, 0.4922], ["Si", 0.0, 0.1667, 0.4922], ["C", 0.1667, 0.6667, 0.4784], ["C", 0.3333, 0.0, 0.4784], ["C", 0.1667, 0.1667, 0.4784], ["C", 0.3333, 0.5, 0.4784], ["C", 0.5, 0.8333, 0.4784], ["C", 0.5, 0.3333, 0.4784], ["C", 0.6667, 0.6667, 0.4784], ["C", 0.8333, 0.0, 0.4784], ["C", 0.6667, 0.1667, 0.4784], ["C", 0.8333, 0.5, 0.4784], ["C", 0.0, 0.8333, 0.4784], ["C", 0.0, 0.3333, 0.4784], ["Si", 0.1667, 0.6667, 0.4368], ["Si", 0.3333, 0.0, 0.4368], ["Si", 0.1667, 0.1667, 0.4368], ["Si", 0.3333, 0.5, 0.4368], ["Si", 0.5, 0.8333, 0.4368], ["Si", 0.5, 0.3333, 0.4368], ["Si", 0.6667, 0.6667, 0.4368], ["Si", 0.8333, 0.0, 0.4368], ["Si", 0.6667, 0.1667, 0.4368], ["Si", 0.8333, 0.5, 0.4368], ["Si", 0.0, 0.8333, 0.4368], ["Si", 0.0, 0.3333, 0.4368], ["C", 1.0, 0.5, 0.4231], ["C", 0.1667, 0.8333, 0.4231], ["C", 0.0, 0.0, 0.4231], ["C", 0.1667, 0.3333, 0.4231], ["C", 0.3333, 0.6667, 0.4231], ["C", 0.3333, 0.1667, 0.4231], ["C", 0.5, 0.5, 0.4231], ["C", 0.6667, 0.8333, 0.4231], ["C", 0.5, 1.0, 0.4231], ["C", 0.6667, 0.3333, 0.4231], ["C", 0.8333, 0.6667, 0.4231], ["C", 0.8333, 0.1667, 0.4231], ["Si", 1.0, 0.5, 0.3814], ["Si", 0.1667, 0.8333, 0.3814], ["Si", 0.0, 0.0, 0.3814], ["Si", 0.1667, 0.3333, 0.3814], ["Si", 0.3333, 0.6667, 0.3814], ["Si", 0.3333, 0.1667, 0.3814], ["Si", 0.5, 0.5, 0.3814], ["Si", 0.6667, 0.8333, 0.3814], ["Si", 0.5, 1.0, 0.3814], ["Si", 0.6667, 0.3333, 0.3814], ["Si", 0.8333, 0.6667, 0.3814], ["Si", 0.8333, 0.1667, 0.3814], ["C", 0.1667, 0.6667, 0.3675], ["C", 0.3333, 0.0, 0.3675], ["C", 0.1667, 0.1667, 0.3675], ["C", 0.3333, 0.5, 0.3675], ["C", 0.5, 0.8333, 0.3675], ["C", 0.5, 0.3333, 0.3675], ["C", 0.6667, 0.6667, 0.3675], ["C", 0.8333, 0.0, 0.3675], ["C", 0.6667, 0.1667, 0.3675], ["C", 0.8333, 0.5, 0.3675], ["C", 0.0, 0.8333, 0.3675], ["C", 0.0, 0.3333, 0.3675], ["H", 0.1667, 0.6667, 0.344], ["H", 0.3333, 0.0, 0.344], ["H", 0.1667, 0.1667, 0.344], ["H", 0.3333, 0.5, 0.344], ["H", 0.5, 0.8333, 0.344], ["H", 0.5, 0.3333, 0.344], ["H", 0.6667, 0.6667, 0.344], ["H", 0.8333, 0.0, 0.344], ["H", 0.6667, 0.1667, 0.344], ["H", 0.8333, 0.5, 0.344], ["H", 0.0, 0.8333, 0.344], ["H", 0.0, 0.3333, 0.344], ["Si", 0.0041, 0.5064, 0.9999], ["Si", 0.1709, 0.839, 0.0026], ["Si", 0.0025, 0.0029, 0.0024], ["Si", 0.1688, 0.34, 0.9993], ["Si", 0.3362, 0.6693, 0.0023], ["Si", 0.3379, 0.1697, 0.9991], ["Si", 0.4998, 0.501, 0.9983], ["Si", 0.6712, 0.8357, 0.0005], ["Si", 0.5007, 0.0014, 0.9993], ["Si", 0.6666, 0.3324, 0.9983], ["Si", 0.8343, 0.6688, 0.0004], ["Si", 0.8335, 0.1693, 0.999], ["C", 0.1691, 0.6702, 0.0151], ["C", 0.336, 0.0036, 0.0144], ["C", 0.1695, 0.1711, 0.0129], ["C", 0.3357, 0.5025, 0.0139], ["C", 0.5042, 0.8355, 0.0135], ["C", 0.5025, 0.3365, 0.0131], ["C", 0.6675, 0.6673, 0.0135], ["C", 0.8353, 0.0035, 0.0142], ["C", 0.6675, 0.1677, 0.0134], ["C", 0.8349, 0.502, 0.0124], ["C", 0.0014, 0.8348, 0.0145], ["C", 0.0003, 0.3373, 0.013], ["Si", 0.1668, 0.6668, 0.0562], ["Si", 0.3343, 0.0012, 0.0557], ["Si", 0.1675, 0.1679, 0.0552], ["Si", 0.3339, 0.5001, 0.0555], ["Si", 0.5012, 0.834, 0.0555], ["Si", 0.5005, 0.3339, 0.0548], ["Si", 0.6664, 0.6663, 0.0553], ["Si", 0.8333, 0.0009, 0.0557], ["Si", 0.6667, 0.167, 0.055], ["Si", 0.8332, 0.4999, 0.055], ["Si", 0.0, 0.8333, 0.0561], ["Si", 0.9997, 0.334, 0.055], ["C", 0.1667, 0.5, 0.0691], ["C", 0.3333, 0.8333, 0.0691], ["C", 0.1667, 1.0, 0.0691], ["C", 0.3333, 0.3333, 0.0691], ["C", 0.5, 0.6667, 0.0691], ["C", 0.5, 0.1667, 0.0691], ["C", 0.6667, 0.5, 0.0691], ["C", 0.8333, 0.8333, 0.0691], ["C", 0.6667, 1.0, 0.0691], ["C", 0.8333, 0.3333, 0.0691], ["C", 0.0, 0.6667, 0.0691], ["C", 0.0, 0.1667, 0.0691], ["Si", 0.1667, 0.5, 0.1108], ["Si", 0.3333, 0.8333, 0.1108], ["Si", 0.1667, 1.0, 0.1108], ["Si", 0.3333, 0.3333, 0.1108], ["Si", 0.5, 0.6667, 0.1108], ["Si", 0.5, 0.1667, 0.1108], ["Si", 0.6667, 0.5, 0.1108], ["Si", 0.8333, 0.8333, 0.1108], ["Si", 0.6667, 1.0, 0.1108], ["Si", 0.8333, 0.3333, 0.1108], ["Si", 0.0, 0.6667, 0.1108], ["Si", 0.0, 0.1667, 0.1108], ["C", 0.1667, 0.6667, 0.1247], ["C", 0.3333, 0.0, 0.1247], ["C", 0.1667, 0.1667, 0.1247], ["C", 0.3333, 0.5, 0.1247], ["C", 0.5, 0.8333, 0.1247], ["C", 0.5, 0.3333, 0.1247], ["C", 0.6667, 0.6667, 0.1247], ["C", 0.8333, 0.0, 0.1247], ["C", 0.6667, 0.1667, 0.1247], ["C", 0.8333, 0.5, 0.1247], ["C", 0.0, 0.8333, 0.1247], ["C", 0.0, 0.3333, 0.1247], ["Si", 0.1667, 0.6667, 0.1662], ["Si", 0.3333, 0.0, 0.1662], ["Si", 0.1667, 0.1667, 0.1662], ["Si", 0.3333, 0.5, 0.1662], ["Si", 0.5, 0.8333, 0.1662], ["Si", 0.5, 0.3333, 0.1662], ["Si", 0.6667, 0.6667, 0.1662], ["Si", 0.8333, 0.0, 0.1662], ["Si", 0.6667, 0.1667, 0.1662], ["Si", 0.8333, 0.5, 0.1662], ["Si", 0.0, 0.8333, 0.1662], ["Si", 0.0, 0.3333, 0.1662], ["C", 1.0, 0.5, 0.18], ["C", 0.1667, 0.8333, 0.18], ["C", 0.0, 0.0, 0.18], ["C", 0.1667, 0.3333, 0.18], ["C", 0.3333, 0.6667, 0.18], ["C", 0.3333, 0.1667, 0.18], ["C", 0.5, 0.5, 0.18], ["C", 0.6667, 0.8333, 0.18], ["C", 0.5, 1.0, 0.18], ["C", 0.6667, 0.3333, 0.18], ["C", 0.8333, 0.6667, 0.18], ["C", 0.8333, 0.1667, 0.18], ["Si", 1.0, 0.5, 0.2216], ["Si", 0.1667, 0.8333, 0.2216], ["Si", 0.0, 0.0, 0.2216], ["Si", 0.1667, 0.3333, 0.2216], ["Si", 0.3333, 0.6667, 0.2216], ["Si", 0.3333, 0.1667, 0.2216], ["Si", 0.5, 0.5, 0.2216], ["Si", 0.6667, 0.8333, 0.2216], ["Si", 0.5, 1.0, 0.2216], ["Si", 0.6667, 0.3333, 0.2216], ["Si", 0.8333, 0.6667, 0.2216], ["Si", 0.8333, 0.1667, 0.2216], ["C", 0.1667, 0.6667, 0.2355], ["C", 0.3333, 0.0, 0.2355], ["C", 0.1667, 0.1667, 0.2355], ["C", 0.3333, 0.5, 0.2355], ["C", 0.5, 0.8333, 0.2355], ["C", 0.5, 0.3333, 0.2355], ["C", 0.6667, 0.6667, 0.2355], ["C", 0.8333, 0.0, 0.2355], ["C", 0.6667, 0.1667, 0.2355], ["C", 0.8333, 0.5, 0.2355], ["C", 0.0, 0.8333, 0.2355], ["C", 0.0, 0.3333, 0.2355], ["H", 0.1667, 0.6667, 0.2591], ["H", 0.3333, 0.0, 0.2591], ["H", 0.1667, 0.1667, 0.2591], ["H", 0.3333, 0.5, 0.2591], ["H", 0.5, 0.8333, 0.2591], ["H", 0.5, 0.3333, 0.2591], ["H", 0.6667, 0.6667, 0.2591], ["H", 0.8333, 0.0, 0.2591], ["H", 0.6667, 0.1667, 0.2591], ["H", 0.8333, 0.5, 0.2591], ["H", 0.0, 0.8333, 0.2591], ["H", 0.0, 0.3333, 0.2591], ["O", 0.1386, 0.8336, 0.6401], ["O", 0.4928, 0.5032, 0.9625], ["O", 0.3479, 0.6977, 0.6388], ["La", 0.3004, 0.234, 0.8228], ["Si", 0.8407, 0.8369, 0.9511], ["O", 0.5237, 0.8586, 0.8967], ["O", 0.6504, 0.2691, 0.719], ["O", 0.4211, 0.0717, 0.8994], ["O", 0.0318, 0.5444, 0.9632], ["O", 0.4581, 0.5242, 0.7356], ["O", 0.1141, 0.8535, 0.881], ["O", 0.8351, 0.1644, 0.963], ["O", 0.9068, 0.9248, 0.7776], ["La", 0.675, 0.2716, 0.8459], ["O", 0.9049, 0.8386, 0.8466], ["O", 0.168, 0.3537, 0.9639], ["O", 0.5677, 0.0774, 0.7617], ["O", 0.014, 0.1478, 0.7231], ["La", 0.346, 0.9341, 0.7942], ["La", 0.6028, 0.9081, 0.6697], ["O", 0.4729, 0.6666, 0.6888], ["Si", 0.6015, 0.1004, 0.7267], ["Si", 0.5559, 0.6001, 0.7646], ["O", 0.8354, 0.1387, 0.6414], ["O", 0.9491, 0.33, 0.6976], ["La", 0.2154, 0.0247, 0.9225], ["O", 0.1111, 0.0975, 0.8651], ["O", 0.8339, 0.1861, 0.8225], ["La", 0.7202, 0.8576, 0.8769], ["Si", 0.9082, 0.2182, 0.7243], ["O", 0.5076, 0.903, 0.8266], ["La", 0.0276, 0.277, 0.8568], ["La", 0.6335, 0.0896, 0.9244], ["La", 0.998, 0.4631, 0.7996], ["O", 0.9722, 0.8348, 0.6874], ["O", 0.1942, 0.5777, 0.7596], ["O", 0.163, 0.3625, 0.8084], ["O", 0.2744, 0.4002, 0.6972], ["O", 0.0661, 0.6247, 0.7116], ["O", 0.4803, 0.1793, 0.8111], ["O", 0.7018, 0.594, 0.7608], ["Si", 0.1242, 0.6713, 0.7451], ["O", 0.6978, 0.8391, 0.9638], ["O", 0.5613, 0.5741, 0.8981], ["La", 0.5847, 0.3279, 0.7691], ["O", 0.4963, 0.0135, 0.6402], ["O", 0.512, 0.3723, 0.8572], ["O", 0.5998, 0.653, 0.8422], ["La", 0.0954, 0.1779, 0.6713], ["O", 0.8533, 0.6789, 0.639], ["La", 0.2106, 0.3423, 0.7548], ["Si", 0.0743, 0.9347, 0.8551], ["O", 0.305, 0.1762, 0.6388], ["O", 0.0754, 0.3997, 0.9043], ["O", 0.9923, 0.9705, 0.6372], ["Si", 0.1842, 0.6908, 0.9526], ["O", 0.8316, 0.1082, 0.891], ["O", 0.8751, 0.8753, 0.9173], ["O", 0.9945, 0.5077, 0.6419], ["O", 0.8402, 0.6924, 0.9636], ["O", 0.5726, 0.7496, 0.7761], ["La", 0.3416, 0.8526, 0.8699], ["O", 0.4818, 0.9969, 0.7038], ["O", 0.922, 0.2723, 0.7584], ["O", 0.9936, 0.6463, 0.7684], ["O", 0.4933, 0.9913, 0.9642], ["O", 0.1746, 0.8297, 0.9654], ["O", 0.7416, 0.0744, 0.7212], ["La", 0.3255, 0.5162, 0.9226], ["O", 0.2315, 0.8474, 0.7479], ["O", 0.3409, 0.1629, 0.9636], ["O", 0.7584, 0.4302, 0.8047], ["La", 0.9484, 0.5226, 0.9], ["O", 0.318, 0.6725, 0.9657], ["Si", 0.991, 0.829, 0.653], ["La", 0.0868, 0.9587, 0.7344], ["O", 0.2124, 0.6948, 0.824], ["O", 0.7174, 0.3357, 0.8998], ["La", 0.8222, 0.4742, 0.6806], ["La", 0.5307, 0.3549, 0.9263], ["Si", 0.4518, 0.5128, 0.6989], ["O", 0.4539, 0.469, 0.7883], ["O", 0.1835, 0.9634, 0.8273], ["La", 0.3858, 0.6347, 0.8155], ["O", 0.6758, 0.8127, 0.6365], ["O", 0.3374, 0.4834, 0.8618], ["O", 0.1756, 0.3669, 0.6389], ["O", 0.552, 0.4487, 0.6881], ["La", 0.0101, 0.183, 0.929], ["La", 0.8585, 0.7159, 0.8001], ["La", 0.1993, 0.5614, 0.6755], ["O", 0.2384, 0.1122, 0.7008], ["La", 0.4471, 0.1747, 0.6759], ["O", 0.2715, 0.2718, 0.9159], ["La", 0.7545, 0.019, 0.7854], ["Si", 0.5062, 0.5173, 0.8645], ["O", 0.6683, 0.3293, 0.9628], ["O", 0.6695, 0.341, 0.6415], ["O", 0.2665, 0.1701, 0.7701], ["O", 0.9894, 0.9818, 0.9656], ["O", 0.9366, 0.443, 0.8545], ["O", 0.2028, 0.6995, 0.9178]]}, "structure_after_r2scan": {"lattice_angstrom": [[9.228, 5.328, 0.0], [-9.228, 5.328, 0.0], [0.0, 0.0, 45.442]], "sites_fractional": [["Si", 0.9986, 0.4994, 0.6057], ["Si", 0.1641, 0.8329, 0.6032], ["Si", 0.9952, 0.9951, 0.6007], ["Si", 0.1642, 0.3382, 0.6036], ["Si", 0.3375, 0.6765, 0.6036], ["Si", 0.3247, 0.1661, 0.6037], ["Si", 0.4988, 0.4995, 0.5957], ["Si", 0.6684, 0.8311, 0.6016], ["Si", 0.4994, 0.0043, 0.6041], ["Si", 0.6689, 0.333, 0.6053], ["Si", 0.8344, 0.6642, 0.6021], ["Si", 0.8308, 0.1596, 0.6062], ["C", 0.1654, 0.6665, 0.5902], ["C", 0.3303, 0.0009, 0.5901], ["C", 0.1616, 0.1681, 0.5894], ["C", 0.3336, 0.5041, 0.5895], ["C", 0.5028, 0.8381, 0.5891], ["C", 0.4985, 0.3309, 0.5903], ["C", 0.6676, 0.6632, 0.5881], ["C", 0.8324, 0.9983, 0.5883], ["C", 0.6675, 0.168, 0.5904], ["C", 0.8327, 0.4983, 0.59], ["C", 0.9984, 0.8308, 0.5878], ["C", 0.9961, 0.3326, 0.5906], ["Si", 0.1661, 0.6667, 0.5484], ["Si", 0.3325, 0.9997, 0.5482], ["Si", 0.1649, 0.1666, 0.5478], ["Si", 0.3328, 0.5009, 0.5471], ["Si", 0.5006, 0.8352, 0.5479], ["Si", 0.5001, 0.3322, 0.5474], ["Si", 0.6674, 0.6663, 0.5465], ["Si", 0.8331, 0.0007, 0.5475], ["Si", 0.6677, 0.1671, 0.5487], ["Si", 0.8337, 0.499, 0.5482], ["Si", 0.9999, 0.8324, 0.547], ["Si", 0.9982, 0.3325, 0.5488], ["C", 0.1667, 0.5, 0.5339], ["C", 0.3333, 0.8333, 0.5339], ["C", 0.1667, 1.0, 0.5339], ["C", 0.3333, 0.3333, 0.5339], ["C", 0.5, 0.6667, 0.5339], ["C", 0.5, 0.1667, 0.5339], ["C", 0.6667, 0.5, 0.5339], ["C", 0.8333, 0.8333, 0.5339], ["C", 0.6667, 1.0, 0.5339], ["C", 0.8333, 0.3333, 0.5339], ["C", 0.0, 0.6667, 0.5339], ["C", 0.0, 0.1667, 0.5339], ["Si", 0.1667, 0.5, 0.4922], ["Si", 0.3333, 0.8333, 0.4922], ["Si", 0.1667, 1.0, 0.4922], ["Si", 0.3333, 0.3333, 0.4922], ["Si", 0.5, 0.6667, 0.4922], ["Si", 0.5, 0.1667, 0.4922], ["Si", 0.6667, 0.5, 0.4922], ["Si", 0.8333, 0.8333, 0.4922], ["Si", 0.6667, 1.0, 0.4922], ["Si", 0.8333, 0.3333, 0.4922], ["Si", 0.0, 0.6667, 0.4922], ["Si", 0.0, 0.1667, 0.4922], ["C", 0.1667, 0.6667, 0.4784], ["C", 0.3333, 0.0, 0.4784], ["C", 0.1667, 0.1667, 0.4784], ["C", 0.3333, 0.5, 0.4784], ["C", 0.5, 0.8333, 0.4784], ["C", 0.5, 0.3333, 0.4784], ["C", 0.6667, 0.6667, 0.4784], ["C", 0.8333, 0.0, 0.4784], ["C", 0.6667, 0.1667, 0.4784], ["C", 0.8333, 0.5, 0.4784], ["C", 0.0, 0.8333, 0.4784], ["C", 0.0, 0.3333, 0.4784], ["Si", 0.1667, 0.6667, 0.4368], ["Si", 0.3333, 0.0, 0.4368], ["Si", 0.1667, 0.1667, 0.4368], ["Si", 0.3333, 0.5, 0.4368], ["Si", 0.5, 0.8333, 0.4368], ["Si", 0.5, 0.3333, 0.4368], ["Si", 0.6667, 0.6667, 0.4368], ["Si", 0.8333, 0.0, 0.4368], ["Si", 0.6667, 0.1667, 0.4368], ["Si", 0.8333, 0.5, 0.4368], ["Si", 0.0, 0.8333, 0.4368], ["Si", 0.0, 0.3333, 0.4368], ["C", 1.0, 0.5, 0.4231], ["C", 0.1667, 0.8333, 0.4231], ["C", 0.0, 0.0, 0.4231], ["C", 0.1667, 0.3333, 0.4231], ["C", 0.3333, 0.6667, 0.4231], ["C", 0.3333, 0.1667, 0.4231], ["C", 0.5, 0.5, 0.4231], ["C", 0.6667, 0.8333, 0.4231], ["C", 0.5, 1.0, 0.4231], ["C", 0.6667, 0.3333, 0.4231], ["C", 0.8333, 0.6667, 0.4231], ["C", 0.8333, 0.1667, 0.4231], ["Si", 1.0, 0.5, 0.3814], ["Si", 0.1667, 0.8333, 0.3814], ["Si", 0.0, 0.0, 0.3814], ["Si", 0.1667, 0.3333, 0.3814], ["Si", 0.3333, 0.6667, 0.3814], ["Si", 0.3333, 0.1667, 0.3814], ["Si", 0.5, 0.5, 0.3814], ["Si", 0.6667, 0.8333, 0.3814], ["Si", 0.5, 1.0, 0.3814], ["Si", 0.6667, 0.3333, 0.3814], ["Si", 0.8333, 0.6667, 0.3814], ["Si", 0.8333, 0.1667, 0.3814], ["C", 0.1667, 0.6667, 0.3675], ["C", 0.3333, 0.0, 0.3675], ["C", 0.1667, 0.1667, 0.3675], ["C", 0.3333, 0.5, 0.3675], ["C", 0.5, 0.8333, 0.3675], ["C", 0.5, 0.3333, 0.3675], ["C", 0.6667, 0.6667, 0.3675], ["C", 0.8333, 0.0, 0.3675], ["C", 0.6667, 0.1667, 0.3675], ["C", 0.8333, 0.5, 0.3675], ["C", 0.0, 0.8333, 0.3675], ["C", 0.0, 0.3333, 0.3675], ["H", 0.1667, 0.6667, 0.344], ["H", 0.3333, 0.0, 0.344], ["H", 0.1667, 0.1667, 0.344], ["H", 0.3333, 0.5, 0.344], ["H", 0.5, 0.8333, 0.344], ["H", 0.5, 0.3333, 0.344], ["H", 0.6667, 0.6667, 0.344], ["H", 0.8333, 0.0, 0.344], ["H", 0.6667, 0.1667, 0.344], ["H", 0.8333, 0.5, 0.344], ["H", 0.0, 0.8333, 0.344], ["H", 0.0, 0.3333, 0.344], ["Si", 0.0016, 0.5021, 0.0001], ["Si", 0.1693, 0.8351, 0.0023], ["Si", 0.0009, 0.999, 0.0023], ["Si", 0.1674, 0.3366, 0.9991], ["Si", 0.3347, 0.6662, 0.0021], ["Si", 0.3359, 0.1649, 0.9986], ["Si", 0.498, 0.4972, 0.9981], ["Si", 0.6699, 0.8325, 0.0004], ["Si", 0.4995, 0.9985, 0.9996], ["Si", 0.6663, 0.3302, 0.9986], ["Si", 0.8327, 0.6651, 0.0007], ["Si", 0.8314, 0.1656, 0.999], ["C", 0.1677, 0.667, 0.015], ["C", 0.3343, 0.9999, 0.0144], ["C", 0.1682, 0.1678, 0.0127], ["C", 0.3344, 0.4998, 0.0138], ["C", 0.503, 0.8324, 0.0134], ["C", 0.5006, 0.3328, 0.0129], ["C", 0.6657, 0.6641, 0.0135], ["C", 0.8342, 0.0004, 0.0142], ["C", 0.6664, 0.1651, 0.0136], ["C", 0.8339, 0.4995, 0.0128], ["C", 0.0007, 0.8319, 0.0146], ["C", 0.9989, 0.3339, 0.0129], ["Si", 0.1666, 0.6664, 0.0561], ["Si", 0.3339, 0.0005, 0.0555], ["Si", 0.1673, 0.1672, 0.0549], ["Si", 0.3337, 0.4996, 0.0553], ["Si", 0.5011, 0.8333, 0.0553], ["Si", 0.5, 0.3331, 0.0546], ["Si", 0.6658, 0.6655, 0.0552], ["Si", 0.8331, 0.0004, 0.0555], ["Si", 0.6665, 0.1664, 0.0549], ["Si", 0.8331, 0.4995, 0.055], ["Si", 0.0001, 0.8329, 0.056], ["Si", 0.9994, 0.3334, 0.0549], ["C", 0.1667, 0.5, 0.0691], ["C", 0.3333, 0.8333, 0.0691], ["C", 0.1667, 1.0, 0.0691], ["C", 0.3333, 0.3333, 0.0691], ["C", 0.5, 0.6667, 0.0691], ["C", 0.5, 0.1667, 0.0691], ["C", 0.6667, 0.5, 0.0691], ["C", 0.8333, 0.8333, 0.0691], ["C", 0.6667, 1.0, 0.0691], ["C", 0.8333, 0.3333, 0.0691], ["C", 0.0, 0.6667, 0.0691], ["C", 0.0, 0.1667, 0.0691], ["Si", 0.1667, 0.5, 0.1108], ["Si", 0.3333, 0.8333, 0.1108], ["Si", 0.1667, 1.0, 0.1108], ["Si", 0.3333, 0.3333, 0.1108], ["Si", 0.5, 0.6667, 0.1108], ["Si", 0.5, 0.1667, 0.1108], ["Si", 0.6667, 0.5, 0.1108], ["Si", 0.8333, 0.8333, 0.1108], ["Si", 0.6667, 1.0, 0.1108], ["Si", 0.8333, 0.3333, 0.1108], ["Si", 0.0, 0.6667, 0.1108], ["Si", 0.0, 0.1667, 0.1108], ["C", 0.1667, 0.6667, 0.1247], ["C", 0.3333, 0.0, 0.1247], ["C", 0.1667, 0.1667, 0.1247], ["C", 0.3333, 0.5, 0.1247], ["C", 0.5, 0.8333, 0.1247], ["C", 0.5, 0.3333, 0.1247], ["C", 0.6667, 0.6667, 0.1247], ["C", 0.8333, 0.0, 0.1247], ["C", 0.6667, 0.1667, 0.1247], ["C", 0.8333, 0.5, 0.1247], ["C", 0.0, 0.8333, 0.1247], ["C", 0.0, 0.3333, 0.1247], ["Si", 0.1667, 0.6667, 0.1662], ["Si", 0.3333, 0.0, 0.1662], ["Si", 0.1667, 0.1667, 0.1662], ["Si", 0.3333, 0.5, 0.1662], ["Si", 0.5, 0.8333, 0.1662], ["Si", 0.5, 0.3333, 0.1662], ["Si", 0.6667, 0.6667, 0.1662], ["Si", 0.8333, 0.0, 0.1662], ["Si", 0.6667, 0.1667, 0.1662], ["Si", 0.8333, 0.5, 0.1662], ["Si", 0.0, 0.8333, 0.1662], ["Si", 0.0, 0.3333, 0.1662], ["C", 1.0, 0.5, 0.18], ["C", 0.1667, 0.8333, 0.18], ["C", 0.0, 0.0, 0.18], ["C", 0.1667, 0.3333, 0.18], ["C", 0.3333, 0.6667, 0.18], ["C", 0.3333, 0.1667, 0.18], ["C", 0.5, 0.5, 0.18], ["C", 0.6667, 0.8333, 0.18], ["C", 0.5, 1.0, 0.18], ["C", 0.6667, 0.3333, 0.18], ["C", 0.8333, 0.6667, 0.18], ["C", 0.8333, 0.1667, 0.18], ["Si", 1.0, 0.5, 0.2216], ["Si", 0.1667, 0.8333, 0.2216], ["Si", 0.0, 0.0, 0.2216], ["Si", 0.1667, 0.3333, 0.2216], ["Si", 0.3333, 0.6667, 0.2216], ["Si", 0.3333, 0.1667, 0.2216], ["Si", 0.5, 0.5, 0.2216], ["Si", 0.6667, 0.8333, 0.2216], ["Si", 0.5, 1.0, 0.2216], ["Si", 0.6667, 0.3333, 0.2216], ["Si", 0.8333, 0.6667, 0.2216], ["Si", 0.8333, 0.1667, 0.2216], ["C", 0.1667, 0.6667, 0.2355], ["C", 0.3333, 0.0, 0.2355], ["C", 0.1667, 0.1667, 0.2355], ["C", 0.3333, 0.5, 0.2355], ["C", 0.5, 0.8333, 0.2355], ["C", 0.5, 0.3333, 0.2355], ["C", 0.6667, 0.6667, 0.2355], ["C", 0.8333, 0.0, 0.2355], ["C", 0.6667, 0.1667, 0.2355], ["C", 0.8333, 0.5, 0.2355], ["C", 0.0, 0.8333, 0.2355], ["C", 0.0, 0.3333, 0.2355], ["H", 0.1667, 0.6667, 0.2591], ["H", 0.3333, 0.0, 0.2591], ["H", 0.1667, 0.1667, 0.2591], ["H", 0.3333, 0.5, 0.2591], ["H", 0.5, 0.8333, 0.2591], ["H", 0.5, 0.3333, 0.2591], ["H", 0.6667, 0.6667, 0.2591], ["H", 0.8333, 0.0, 0.2591], ["H", 0.6667, 0.1667, 0.2591], ["H", 0.8333, 0.5, 0.2591], ["H", 0.0, 0.8333, 0.2591], ["H", 0.0, 0.3333, 0.2591], ["O", 0.139, 0.8328, 0.6396], ["O", 0.4894, 0.4952, 0.9622], ["O", 0.3462, 0.6948, 0.6388], ["La", 0.2974, 0.2093, 0.8214], ["Si", 0.8376, 0.8283, 0.951], ["O", 0.5142, 0.8255, 0.8977], ["O", 0.654, 0.2563, 0.7193], ["O", 0.412, 0.0434, 0.8994], ["O", 0.0269, 0.5359, 0.9634], ["O", 0.4624, 0.5321, 0.7353], ["O", 0.1052, 0.8317, 0.88], ["O", 0.8308, 0.1575, 0.963], ["O", 0.9179, 0.9077, 0.7755], ["La", 0.6728, 0.2464, 0.846], ["O", 0.9, 0.8218, 0.8448], ["O", 0.1669, 0.3487, 0.9637], ["O", 0.5733, 0.0575, 0.7613], ["O", 0.0194, 0.1358, 0.7229], ["La", 0.3495, 0.9088, 0.7946], ["La", 0.6002, 0.9012, 0.6685], ["O", 0.478, 0.6583, 0.6864], ["Si", 0.6058, 0.0869, 0.7263], ["Si", 0.5613, 0.5858, 0.7645], ["O", 0.826, 0.1316, 0.6411], ["O", 0.9598, 0.3208, 0.6972], ["La", 0.2071, 0.0073, 0.9212], ["O", 0.1112, 0.0776, 0.8629], ["O", 0.8361, 0.1624, 0.8223], ["La", 0.7158, 0.8383, 0.876], ["Si", 0.9133, 0.2062, 0.7235], ["O", 0.5015, 0.8764, 0.8295], ["La", 0.03, 0.2594, 0.8573], ["La", 0.625, 0.0618, 0.9241], ["La", 0.9977, 0.4428, 0.7993], ["O", 0.9761, 0.8326, 0.6871], ["O", 0.1935, 0.5586, 0.7576], ["O", 0.1649, 0.3446, 0.8077], ["O", 0.2833, 0.3939, 0.6971], ["O", 0.064, 0.6149, 0.711], ["O", 0.4781, 0.1523, 0.811], ["O", 0.7013, 0.5704, 0.7593], ["Si", 0.1237, 0.6546, 0.7446], ["O", 0.6967, 0.835, 0.9637], ["O", 0.5553, 0.5447, 0.8988], ["La", 0.5833, 0.3061, 0.7693], ["O", 0.4956, 0.011, 0.6398], ["O", 0.5048, 0.3454, 0.8566], ["O", 0.5983, 0.6275, 0.8432], ["La", 0.1055, 0.1721, 0.6717], ["O", 0.854, 0.677, 0.6389], ["La", 0.2181, 0.3355, 0.7535], ["Si", 0.0697, 0.9129, 0.8535], ["O", 0.31, 0.1751, 0.6389], ["O", 0.0769, 0.3873, 0.9039], ["O", 0.9922, 0.9685, 0.6372], ["Si", 0.1781, 0.6808, 0.9525], ["O", 0.8277, 0.0891, 0.8907], ["O", 0.87, 0.8591, 0.917], ["O", 0.9961, 0.5055, 0.6419], ["O", 0.8374, 0.6859, 0.964], ["O", 0.5891, 0.7357, 0.7788], ["La", 0.3314, 0.8241, 0.8705], ["O", 0.4829, 0.9871, 0.7035], ["O", 0.9227, 0.2569, 0.7577], ["O", 0.9944, 0.6275, 0.7683], ["O", 0.4917, 0.9865, 0.9645], ["O", 0.1708, 0.8216, 0.965], ["O", 0.7465, 0.0631, 0.7193], ["La", 0.3273, 0.507, 0.9231], ["O", 0.2339, 0.8296, 0.7481], ["O", 0.3369, 0.1528, 0.9632], ["O", 0.7571, 0.4101, 0.8048], ["La", 0.9401, 0.4995, 0.8999], ["O", 0.3151, 0.6672, 0.9654], ["Si", 0.9918, 0.8266, 0.6527], ["La", 0.0983, 0.9504, 0.7346], ["O", 0.2092, 0.6664, 0.8229], ["O", 0.7083, 0.3085, 0.8998], ["La", 0.8254, 0.4717, 0.6806], ["La", 0.5244, 0.3333, 0.9275], ["Si", 0.46, 0.5095, 0.6989], ["O", 0.4539, 0.4515, 0.7869], ["O", 0.1771, 0.9346, 0.8257], ["La", 0.3872, 0.6111, 0.8165], ["O", 0.6777, 0.8081, 0.6359], ["O", 0.3345, 0.4623, 0.8619], ["O", 0.1752, 0.3618, 0.6389], ["O", 0.5626, 0.4455, 0.6897], ["La", 0.0065, 0.1742, 0.9301], ["La", 0.8577, 0.6955, 0.7989], ["La", 0.2015, 0.5514, 0.6753], ["O", 0.247, 0.1072, 0.7002], ["La", 0.4545, 0.1697, 0.6755], ["O", 0.2607, 0.2516, 0.9155], ["La", 0.77, 0.005, 0.7839], ["Si", 0.5015, 0.4906, 0.865], ["O", 0.6714, 0.3292, 0.9632], ["O", 0.6695, 0.3404, 0.6412], ["O", 0.2734, 0.1585, 0.7688], ["O", 0.9859, 0.9743, 0.9653], ["O", 0.932, 0.4209, 0.8543], ["O", 0.1923, 0.6846, 0.9177]]}, "definitions": "The barrier for holes is the channel's valence edge less the insulator's, and that for electrons is the insulator's conduction edge less the channel's. By our own rule, the glass's valence edge passes over one filled level for every 20 anions, which in oxides usually puts it 0.2 to 0.7 eV under the highest, and with nitrogen can put it further. Its conduction edge passes over up to as many empty levels that are spread over fewer than ten atoms.", "run_times": ["r²SCAN and HSE06 on the channel's crystal (8 atoms): 8 s on 16 vCPUs (Intel Xeon).", "melt, quench and vibrations of the glass with PET-MAD, 6 runs (98 atoms): 1,743 to 2,119 s each on 4 vCPUs (AMD EPYC).", "r²SCAN relaxation of the glass in the DFT code, 6 runs (98 atoms): 202 to 848 s each on 16 vCPUs (AMD EPYC, Intel Xeon).", "levels of the glass in the DFT code, once with HSE06 and twice with dielectric-dependent PBE0, 6 runs (98 atoms): 207 to 514 s each on 16 vCPUs (AMD EPYC).", "melt and quench of the insulator on the channel with PET-MAD, 10 runs (270 atoms): 756 to 2,192 s each on 16 vCPUs (AMD EPYC, Intel Xeon).", "r²SCAN relaxation of the stack in the DFT code, 10 runs (366 atoms): 169 to 411 s each on 16 vCPUs (AMD EPYC, Intel Xeon)."]}